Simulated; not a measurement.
{"film": "amorphous In–Ga oxide (In:Ga = 1:1)", "defect": "none", "method": "Plane-wave PAW DFT in VASP 6.6.1, with the potentials In_d, Ga_d_GW, Zn, O and H, at 450 eV, in a periodic amorphous cell of about 72 metal atoms, made self-consistent at the one k-point (¼, ¼, ¼). Each run begins with a rough one in PBEsol, which in a charged cell gives a BRMIX warning, as it starts from neutral atoms. Every run is a single point at a structure that r²SCAN relaxed in our DFT code, in a cell that a learned potential had quenched. r²SCAN and LAK are meta-GGAs, and HSE06 is a screened hybrid. A quadrupole coupling, as NMR sees it, is C_Q = eQV_zz/h, where V_zz is the largest principal value in size of the electric field gradient at the nucleus, with the atoms at rest and no spin. η is that tensor's asymmetry, from 0 to 1, and near 1 the sign of C_Q means little. Q is 2.85783 for ²H, −25.58 for ¹⁷O, 772 for ¹¹⁵In, 107 for ⁷¹Ga and 122 for ⁶⁷Zn, in mb (Pyykkö, Mol. Phys. 116, 1328, 2018), the last good to 8%. The cores are frozen, so their polarisation is left out. Semicore r²SCAN frees the s and p shells under the metals' d shells, with their _sv_GW potentials at 520 eV. In, Ga and Zn count as bonded to O within 2.65, 2.35 and 2.5 Å, and to H within 2.45, 2.2 and 2.25, and H to O within 1.3.", "film's_making": "The film is modelled by 8 cubic, periodic and stoichiometric cells of 180 atoms, with no surface and no hydrogen of their own. A learned potential cooled each from a melt, at 10 K/ps from 1,900 to 700 K, at no pressure. r²SCAN relaxed the cells to zero pressure, though a cube keeps a shear stress of about 1 GPa, and aged them: it put a vacancy (neutral, and +2) or a proton at each O, or a hydride beside each metal atom, relaxed, undid that and relaxed again, and kept any form that was over 0.04 eV lower with no O–O or metal–metal bond. A wider search can still find lower ones. A sputtered or ALD film isn't made so, and its structure may differ.", "known_errors": "Against PySCF's r²SCAN with all electrons in 11 small molecules, the gradients at In, Ga and Zn were on average 10 to 12% too small with the usual potentials, and 2 to 4% with semicore ones, which free the next s and p shells. With either they were about 4% too small at O, and 3% too large at H. In four cells of amorphous InGaZnO₄, semicore potentials raised In's by 10%, Ga's by 9% and Zn's by 4%. No value here is corrected for that. In five defects' cells with the usual potentials, a cutoff of 600 eV or four k-points moved an element's in r²SCAN by under 1% on average. No larger cell was tried, and no second code has repeated a film.", "lab_check": "Against seven measured couplings of Zn, Ga and O in crystalline oxides and hydroxides, r²SCAN's median miss was 20%, which misses our bar of 15%, LAK's 20% and HSE06's 18%. r²SCAN's were 20 to 26% too small at three Ga, 43% at the one Zn, and up to 17% too large at three O. With semicore potentials, which we tried afterwards, its median miss was 18%. We found none at In or H, or in a film.", "series": "Quadrupole couplings: perfect cells of amorphous In–Ga oxide (In:Ga = 1:1)", "cell": {"name": "cell 3", "atoms": "In36 Ga36 O108", "side_Å": 13.2, "film's_density_g/cm³": 6.02}, "¹¹⁵In": {"columns": "the atom (and its neighbours), its shortest and longest bonds in Å, C_Q in MHz in r²SCAN, LAK, HSE06 and semicore r²SCAN, and η in r²SCAN", "rows": ["0 (6 O) 2.10 2.37 191 189 199 202 0.87", "1 (6 O) 2.08 2.31 -149 -148 -156 -152 0.57", "2 (5 O) 2.10 2.29 404 398 421 442 0.20", "3 (5 O) 2.09 2.26 209 206 217 228 0.91", "4 (5 O) 2.07 2.27 -151 -150 -159 -161 0.12", "5 (6 O) 2.13 2.58 252 248 266 264 0.22", "6 (6 O) 2.10 2.36 72 73 77 74 0.51", "7 (5 O) 2.13 2.34 286 282 301 330 0.62", "8 (5 O) 2.05 2.19 260 255 275 289 0.88", "9 (6 O) 2.04 2.38 260 258 273 268 0.82", "10 (5 O) 2.07 2.31 318 313 335 369 0.94", "11 (6 O) 2.10 2.48 -183 -180 -191 -184 0.91", "12 (6 O) 2.02 2.61 -320 -320 -339 -333 0.75", "13 (6 O) 2.07 2.22 161 159 168 173 0.68", "14 (6 O) 2.03 2.31 -235 -234 -247 -240 0.39", "15 (5 O) 2.07 2.23 331 326 348 376 0.48", "16 (6 O) 2.10 2.36 160 158 168 170 0.46", "17 (5 O) 2.02 2.49 309 306 325 323 0.47", "18 (5 O) 2.05 2.19 -202 -200 -212 -218 0.35", "19 (6 O) 2.06 2.30 -272 -269 -287 -283 0.14", "20 (6 O) 2.11 2.28 75 73 77 87 0.89", "21 (6 O) 2.13 2.42 149 148 158 162 0.89", "22 (6 O) 2.13 2.25 -98 -96 -105 -110 0.13", "23 (5 O) 2.02 2.22 -311 -310 -327 -328 0.50", "24 (5 O) 2.07 2.23 -252 -250 -265 -279 0.33", "25 (5 O) 2.02 2.30 -188 -184 -196 196 0.90", "26 (6 O) 2.03 2.47 209 209 219 205 0.46", "27 (6 O) 2.09 2.39 -155 -156 -163 -162 0.78", "28 (6 O) 2.17 2.24 -143 -141 -148 -164 0.97", "29 (5 O) 2.09 2.23 206 204 220 232 0.60", "30 (6 O) 2.09 2.27 188 185 198 207 0.38", "31 (5 O) 2.03 2.41 -311 -308 -330 -335 0.57", "32 (6 O) 2.14 2.23 -102 -101 -108 115 0.93", "33 (6 O) 2.10 2.38 -190 -189 -200 -195 0.45", "34 (5 O) 2.08 2.21 -148 -147 -157 -160 0.58", "35 (6 O) 2.09 2.34 -199 -196 -209 -216 0.76"], "mean_size_of_C_Q_MHz": {"all": {"r²SCAN": 212, "LAK": 210, "HSE06": 223, "semicore r²SCAN": 229}, "the 15 with 5 O": {"r²SCAN": 259, "LAK": 256, "HSE06": 273, "semicore r²SCAN": 284}, "the 21 with 6 O": {"r²SCAN": 179, "LAK": 178, "HSE06": 188, "semicore r²SCAN": 189}}}, "⁷¹Ga": {"columns": "the atom (and its neighbours), its shortest and longest bonds in Å, C_Q in MHz in r²SCAN, LAK, HSE06 and semicore r²SCAN, and η in r²SCAN", "rows": ["36 (4 O) 1.85 1.89 9.9 10.0 10.1 11.4 0.67", "37 (5 O) 1.85 2.09 -19.5 -19.9 -20.3 -20.7 0.77", "38 (4 O) 1.82 1.88 -9.4 -9.4 -9.9 -10.3 0.74", "39 (4 O) 1.82 1.88 7.6 7.6 7.8 7.9 0.53", "40 (5 O) 1.89 2.09 -13.1 -13.2 -13.5 -14.3 0.87", "41 (5 O) 1.87 1.99 11.1 11.0 11.4 12.2 0.46", "42 (4 O) 1.78 1.93 -21.7 -21.8 -22.5 -23.0 0.94", "43 (4 O) 1.83 1.88 6.6 6.7 6.8 7.3 0.52", "44 (4 O) 1.83 1.90 -14.5 -14.5 -15.1 -16.1 0.94", "45 (5 O) 1.83 2.20 -17.8 -17.8 -18.5 -19.3 0.16", "46 (4 O) 1.81 1.85 -5.8 -5.7 -5.9 -6.1 0.92", "47 (5 O) 1.88 2.04 14.4 14.4 15.0 15.9 0.57", "48 (4 O) 1.82 1.92 23.8 24.1 24.7 25.4 0.15", "49 (4 O) 1.81 1.88 10.0 10.1 10.3 10.7 0.86", "50 (4 O) 1.84 1.85 -12.2 -12.1 -12.7 -13.3 0.47", "51 (6 O) 1.86 2.15 -23.6 -24.0 -24.3 -24.7 0.12", "52 (4 O) 1.80 1.96 23.4 23.5 24.4 25.1 0.52", "53 (5 O) 1.84 2.20 -18.6 -18.8 -19.4 -19.4 0.43", "54 (4 O) 1.83 1.89 18.7 18.7 19.4 20.7 0.40", "55 (4 O) 1.80 1.89 -17.8 -17.8 -18.6 -19.3 0.69", "56 (5 O) 1.83 2.08 -23.6 -23.8 -24.4 -25.7 0.75", "57 (6 O) 1.88 2.17 23.3 23.5 24.0 25.2 0.42", "58 (4 O) 1.82 1.96 23.3 23.4 24.1 24.8 0.93", "59 (5 O) 1.83 2.18 15.7 15.9 16.3 16.9 0.31", "60 (4 O) 1.81 1.89 -21.3 -21.3 -22.4 -23.6 0.40", "61 (4 O) 1.83 1.87 -3.5 -3.5 -3.7 -3.9 0.43", "62 (4 O) 1.82 1.86 13.9 13.6 14.2 14.8 0.62", "63 (5 O) 1.88 1.94 9.3 9.2 9.4 10.0 0.16", "64 (4 O) 1.83 1.87 9.7 9.8 10.1 10.6 0.50", "65 (4 O) 1.85 1.88 11.3 11.3 11.6 13.1 0.84", "66 (4 O) 1.81 1.97 29.9 29.8 30.8 32.4 0.19", "67 (4 O) 1.83 1.90 17.3 17.4 17.7 18.6 0.60", "68 (5 O) 1.86 2.05 -18.2 -18.4 -19.0 -20.4 0.67", "69 (4 O) 1.81 1.93 -18.2 -18.2 -19.0 -20.0 0.66", "70 (4 O) 1.84 1.89 13.5 13.4 13.7 14.6 0.39", "71 (5 O) 1.88 2.04 13.4 13.3 13.6 15.2 0.87"], "mean_size_of_C_Q_MHz": {"all": {"r²SCAN": 15.7, "LAK": 15.7, "HSE06": 16.2, "semicore r²SCAN": 17.0}, "the 23 with 4 O": {"r²SCAN": 14.9, "LAK": 14.9, "HSE06": 15.5, "semicore r²SCAN": 16.2}, "the 11 with 5 O": {"r²SCAN": 15.9, "LAK": 16.0, "HSE06": 16.4, "semicore r²SCAN": 17.3}}}, "¹⁷O": {"columns": "the atom (and its neighbours), its shortest and longest bonds in Å, C_Q in MHz in r²SCAN, LAK, HSE06 and semicore r²SCAN, and η in r²SCAN", "rows": ["72 (In2Ga) 1.83 2.25 4.67 4.17 4.98 4.68 0.26", "73 (In2Ga2) 1.91 2.16 2.56 2.36 2.73 2.55 0.32", "74 (InGa2) 1.85 2.23 6.15 5.90 6.31 6.17 0.28", "75 (In4Ga) 2.19 2.36 -1.85 -1.75 -1.94 -1.84 0.69", "76 (InGa2) 1.83 2.09 5.76 5.36 5.97 5.77 0.26", "77 (In3Ga) 1.83 2.58 -3.23 -3.06 -3.34 -3.22 0.83", "78 (In2Ga) 1.87 2.19 6.14 5.69 6.43 6.15 0.19", "79 (InGa2) 1.81 2.19 5.16 4.82 5.36 5.18 0.46", "80 (In2Ga2) 1.94 2.23 2.35 2.26 2.40 2.35 0.67", "81 (In3Ga) 1.91 2.34 -2.00 -1.92 -2.06 -2.00 0.31", "82 (In2Ga2) 1.88 2.37 -2.29 -2.18 -2.40 -2.29 0.87", "83 (InGa2) 1.82 2.16 5.14 4.74 5.40 5.16 0.54", "84 (InGa2) 1.85 2.09 6.08 5.66 6.32 6.09 0.53", "85 (InGa2) 1.83 2.22 5.75 5.46 5.93 5.76 0.06", "86 (In2Ga) 1.85 2.14 3.87 3.60 4.02 3.88 0.67", "87 (Ga3) 1.82 2.05 4.56 4.26 4.76 4.58 0.65", "88 (In4) 2.14 2.27 2.03 1.95 2.09 2.02 0.17", "89 (InGa2) 1.86 2.15 4.84 4.59 5.04 4.85 0.50", "90 (In3Ga) 2.14 2.25 1.87 1.67 2.02 1.86 0.07", "91 (In2Ga) 1.91 2.04 3.93 3.58 4.18 3.93 0.67", "92 (In2Ga) 1.84 2.18 4.60 4.28 4.82 4.61 0.55", "93 (InGa2) 1.81 2.10 3.18 2.94 3.35 3.19 0.95", "94 (In3) 2.03 2.14 4.32 3.93 4.61 4.31 0.57", "95 (In2Ga) 1.82 2.11 5.76 5.37 6.01 5.76 0.06", "96 (In3Ga) 1.84 2.23 -2.52 -2.40 -2.62 -2.53 0.74", "97 (In2Ga) 1.85 2.23 -4.38 -4.23 -4.51 -4.38 0.78", "98 (InGa2) 1.87 2.24 5.57 5.16 5.82 5.58 0.50", "99 (InGa2) 1.81 2.12 4.82 4.42 5.05 4.82 0.30", "100 (InGa3) 1.88 2.34 -3.23 -3.12 -3.30 -3.24 0.93", "101 (In2Ga2) 1.89 2.21 -0.92 -0.89 0.92 -0.93 0.95", "102 (InGa2) 1.78 2.11 3.90 3.59 4.13 3.91 0.55", "103 (In3Ga) 1.93 2.25 2.57 2.54 2.58 2.56 0.54", "104 (In2Ga) 1.88 2.14 5.64 5.26 5.89 5.66 0.33", "105 (In2Ga) 1.83 2.15 4.71 4.30 4.98 4.71 0.46", "106 (In3Ga) 1.82 2.41 -2.43 -2.34 -2.49 -2.44 0.94", "107 (In2Ga) 1.84 2.18 4.66 4.33 4.86 4.67 0.91", "108 (Ga3) 1.81 2.04 5.70 5.42 5.83 5.71 0.69", "109 (InGa2) 1.86 2.18 5.67 5.29 5.89 5.67 0.73", "110 (In2Ga) 1.84 2.20 4.87 4.51 5.11 4.88 0.32", "111 (InGa2) 1.84 2.18 5.72 5.32 5.91 5.75 0.44", "112 (InGa2) 1.84 2.32 5.30 4.96 5.51 5.31 0.13", "113 (In2Ga) 1.86 2.24 5.63 5.29 5.83 5.62 0.17", "114 (InGa2) 1.82 2.18 4.61 4.26 4.87 4.63 0.51", "115 (In2Ga) 1.84 2.19 5.09 4.74 5.35 5.11 0.94", "116 (Ga3) 1.83 2.05 4.91 4.63 5.09 4.92 0.42", "117 (InGa2) 1.85 2.14 5.71 5.38 5.91 5.71 0.38", "118 (InGa2) 1.84 2.19 5.01 4.65 5.24 5.02 0.31", "119 (InGa3) 1.90 2.16 2.05 1.98 2.11 2.05 0.82", "120 (In2Ga) 1.85 2.12 6.12 5.76 6.35 6.12 0.34", "121 (InGa2) 1.87 2.07 5.07 4.71 5.31 5.07 0.38", "122 (InGa2) 1.87 2.06 3.92 3.66 4.10 3.92 0.58", "123 (In2Ga) 1.86 2.11 5.60 5.23 5.86 5.60 0.38", "124 (In4) 2.09 2.31 3.07 2.92 3.15 3.05 0.93", "125 (In3Ga) 1.89 2.30 2.50 2.36 2.63 2.49 0.38", "126 (InGa2) 1.87 2.02 5.09 4.77 5.28 5.10 0.57", "127 (In2Ga) 1.83 2.21 4.51 4.19 4.73 4.52 0.22", "128 (In3Ga) 2.12 2.22 3.19 3.02 3.33 3.19 0.55", "129 (In3Ga) 1.87 2.26 -2.27 -2.17 -2.34 -2.27 0.13", "130 (InGa2) 1.86 2.10 4.62 4.35 4.77 4.64 0.38", "131 (In4) 2.15 2.48 2.91 2.75 3.00 2.91 0.44", "132 (InGa2) 1.89 2.03 6.33 5.89 6.54 6.32 0.38", "133 (In2Ga) 1.94 2.03 5.63 5.19 5.88 5.63 0.12", "134 (In3Ga) 1.88 2.47 3.94 3.76 4.10 3.95 0.16", "135 (InGa2) 1.88 2.27 4.76 4.42 4.98 4.77 0.82", "136 (In2Ga) 1.80 2.19 5.07 4.62 5.33 5.06 0.62", "137 (Ga3) 1.83 2.05 4.75 4.49 4.88 4.77 0.37", "138 (In4) 2.15 2.23 -2.35 -2.23 -2.46 -2.35 0.18", "139 (In4) 2.19 2.38 -1.42 -1.28 -1.57 -1.43 0.79", "140 (In4) 2.16 2.25 3.84 3.50 4.08 3.85 0.69", "141 (Ga3) 1.83 1.96 5.93 5.57 6.10 5.95 0.17", "142 (InGa2) 1.91 2.16 3.50 3.34 3.65 3.51 0.32", "143 (In3Ga) 1.84 2.30 -2.12 -2.03 -2.18 -2.13 0.02", "144 (In3Ga) 1.87 2.61 3.53 3.36 3.67 3.53 0.49", "145 (In3Ga) 1.85 2.42 2.88 2.78 2.95 2.88 0.64", "146 (InGa2) 1.82 2.14 5.55 5.25 5.72 5.56 0.44", "147 (In2Ga) 1.83 2.13 5.40 5.01 5.68 5.40 0.32", "148 (In2Ga2) 1.94 2.28 -1.06 -1.05 -1.08 -1.07 0.93", "149 (InGa3) 1.89 2.20 -2.12 -2.03 -2.25 -2.14 0.97", "150 (InGa2) 1.84 2.17 4.37 4.07 4.50 4.37 0.28", "151 (InGa2) 1.87 2.14 6.41 5.97 6.65 6.42 0.32", "152 (In3Ga) 1.88 2.36 -2.16 -2.03 -2.26 -2.17 0.37", "153 (In3Ga) 1.96 2.21 2.98 2.92 2.99 2.97 0.70", "154 (InGa2) 1.85 2.15 4.08 3.81 4.22 4.08 0.17", "155 (In2Ga) 1.93 2.13 5.62 5.13 5.89 5.62 0.35", "156 (In2Ga) 1.86 2.18 6.00 5.57 6.30 6.01 0.42", "157 (In3Ga) 1.85 2.49 -3.45 -3.29 -3.57 -3.45 0.67", "158 (InGa2) 1.83 2.27 5.44 5.10 5.65 5.47 0.73", "159 (In2Ga) 1.85 2.16 3.93 3.70 4.12 3.93 0.74", "160 (InGa2) 1.81 2.16 4.20 3.81 4.46 4.22 0.88", "161 (InGa2) 1.89 2.21 2.97 2.76 3.13 2.98 0.66", "162 (In4) 2.12 2.30 1.55 1.55 1.56 1.54 0.58", "163 (InGa2) 1.87 2.29 5.42 5.05 5.67 5.44 0.10", "164 (In2Ga) 1.84 2.10 5.31 4.96 5.54 5.31 0.18", "165 (In3Ga) 1.86 2.31 -1.98 -1.79 -2.13 -1.99 0.71", "166 (InGa3) 1.89 2.18 -2.74 -2.67 2.85 -2.76 0.97", "167 (InGa2) 1.80 2.24 4.48 4.24 4.61 4.49 0.90", "168 (In2Ga) 1.84 2.38 5.58 5.23 5.80 5.59 0.43", "169 (InGa2) 1.86 2.09 -3.94 -3.75 -4.07 -3.93 0.95", "170 (In2Ga) 1.84 2.12 3.75 3.38 4.05 3.75 0.14", "171 (In2Ga) 1.87 2.09 3.12 2.85 3.35 3.12 0.37", "172 (InGa2) 1.85 2.10 5.63 5.26 5.82 5.64 0.20", "173 (In4) 2.11 2.22 2.46 2.35 2.55 2.45 0.38", "174 (In2Ga) 1.83 2.17 4.84 4.50 5.06 4.83 0.86", "175 (InGa2) 1.82 2.26 6.41 6.04 6.59 6.43 0.21", "176 (In2Ga) 1.82 2.27 5.94 5.53 6.18 5.95 0.29", "177 (InGa2) 1.86 2.13 5.28 4.98 5.48 5.29 0.25", "178 (InGa2) 1.84 2.23 5.35 4.99 5.59 5.36 0.32", "179 (In3) 2.09 2.13 4.19 3.81 4.48 4.18 0.76"], "mean_size_of_C_Q_MHz": {"all": {"r²SCAN": 4.19, "LAK": 3.92, "HSE06": 4.36, "semicore r²SCAN": 4.19}, "the 73 with 3 metals": {"r²SCAN": 5.01, "LAK": 4.67, "HSE06": 5.23, "semicore r²SCAN": 5.02}, "the 34 with 4 metals": {"r²SCAN": 2.49, "LAK": 2.37, "HSE06": 2.58, "semicore r²SCAN": 2.49}}}, "run_times": ["r²SCAN ground state, with core levels and field gradients, in VASP (180 atoms): 501 s on 16 vCPUs (Intel Xeon).", "LAK ground state, with core levels and field gradients, in VASP (180 atoms): 693 s on 16 vCPUs (Intel Xeon).", "HSE06 ground state, with core levels and field gradients, in VASP (180 atoms): 4,580 s on 16 vCPUs (AMD EPYC).", "semicore r²SCAN ground state, with core levels and field gradients, in VASP (180 atoms): 4,507 s on 16 vCPUs (AMD EPYC)."]}